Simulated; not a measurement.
{"formula": "LiCaSb", "space_group": "Pnma", "property": "Mössbauer parameters", "of": {"nucleus": "121Sb"}, "method": {"name": "r²SCAN", "program": "dft", "known_error": "In our tests its isomer shifts missed 16 measured ones by 0.5 mm/s on average, and its quadrupole couplings missed 83 measured ones of various elements, three of them Sb's, by 10% in the median."}, "notes": ["The parameters are for atoms at rest. Velocities are for the γ ray of 37.13 keV. The coupling is eQVzz, for the ground level's tabulated quadrupole moment Q of −543 mb (Stone, IAEA, INDC(NDS)-0833, 2021).", "The isomer shift is against InSb, from the density at the nucleus by a straight line that is fitted to the measured shifts of 16 sites. In our tests that line put InSb itself at +0.47 mm/s, and not at zero. How well it ranks similar crystals hasn't been tested.", "Spin–orbit coupling is left out, which can move the gradients at and beside Sb. In our tests it moved some heavy elements' by next to nothing, and Bi's in Bi₂Se₃ by over half.", "The remaining notes are on the crystal's structure and ground state.", "With spin–orbit coupling a gap in r²SCAN is usually too narrow, so it needn't be nearer the real one than the gap without."], "caution": "The crystal's structure or ground state is in some doubt; see the notes after the results.", "values": {"sites": {"Sb": {"isomer_shift_mm_per_s": 1.8, "quadrupole_coupling_mm_per_s": -2.09, "Vzz_1e21_V_per_m2": 4.77, "asymmetry": 0.2, "Vzz_axis": "at 57° to its shortest bond (to Li)"}}}, "structure": {"cell": {"a": 7.657, "b": 4.626, "c": 8.321}, "sites": [["Li", "4c", 0.1507, 0.25, 0.0721], ["Ca", "4c", 0.0106, 0.25, 0.7023], ["Sb", "4c", 0.2685, 0.25, 0.4002]], "relaxed_in": "r²SCAN", "starting_structure": "a calculated one from the Materials Project"}, "ground_state": {"method": "r²SCAN", "program": "dft", "energy_above_hull_meV_per_atom": 0, "magnetic_order": "none"}, "notes_on_the_results": {"notes": ["By Löwdin's projections, Sb's valence shell holds 1.58 s and 4.51 p electrons, of which the p orbital along the axis of Vzz holds 1.49 electrons, and the two across it 1.51 each on average. These counts move charge from anions to cations, so they compare only between sites with like neighbours, and to about 0.03 electron. In our tests an imbalance of under 0.2 electron followed the gradient poorly. In a few test crystals an s electron was worth about −19 mm/s of shift, and a p electron +1.", "The remaining notes are on the crystal's structure and ground state.", "Without spin–orbit coupling, a narrow gap in r²SCAN of a compound of Sb, Te, Hg or Tl can be too wide as well as too narrow."]}, "run_times": {"this_property": ["r²SCAN single point with electric field gradients (12 atoms, 144 k-points): 18 s on 4 vCPUs (AMD EPYC).", "r²SCAN single point (12 atoms, 144 k-points): 24 s on 4 vCPUs (AMD EPYC).", "Together these used 2.8 vCPU-minutes."]}}